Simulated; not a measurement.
{"formula": "RbTaSBr4", "space_group": "C2", "property": "effective masses", "method": {"name": "r²SCAN+rVV10 without spin–orbit coupling or phonons, as the bare bands' conductivity masses, averaged over each edge's carriers at 300 K", "program": "The DFT code and BoltzTraP2 26.3.1", "known_error": "In our tests against HSE06 with spin–orbit coupling, r²SCAN's mean masses were 8% off for the electrons of 12 semiconductors and 13% off for the holes of nine, which were mostly too light."}, "notes": ["A carrier's mass is the harmonic mean over directions.", "The distance to the next band is the least at one k-point, among the states within 0.1 eV of the edge.", "Spin–orbit coupling on its heavy atoms can change the masses markedly.", "Coordinates of k are in the reciprocal axes of the conventional cell.", "The remaining notes are on the crystal's structure and ground state.", "The gap of a halide in r²SCAN+rVV10 is typically 25 to 35% too narrow, by our tests."], "caution": "The crystal's structure or ground state is in some doubt; see the notes after the results.", "values": {"electron_mass_mₑ": 1.4, "electron_masses_by_direction_mₑ": {"at 7° from c": 0.65, "at 7° from the normal to the bc plane": 2.8, "along b": 5.4}, "electron_density_of_states_mass_mₑ": 1.9, "effective_density_of_conduction_states_at_300_K_per_cm3": 6.4e+19, "conduction_bottom_at": "zone-boundary point k = (1, 0, 0)", "distance_to_the_next_conduction_band_eV": 0.53, "hole_mass_mₑ": 2.6, "hole_masses_by_direction_mₑ": {"along b": 1.2, "at 6° from a": 4.4, "at 6° from the normal to the ab plane": 13}, "hole_density_of_states_mass_mₑ": 6.4, "effective_density_of_valence_states_at_300_K_per_cm3": 4.1e+20, "valence_top_at": "near k = (0.12, 0.58, −0.08)", "distance_to_the_next_valence_band_eV": 0.02}, "structure": {"cell": {"a": 12.012, "b": 5.156, "c": 7.323, "beta": 109.76}, "sites": [["Rb", "2a", 0, 0, 0], ["Ta", "2b", 0, 0.4178, 0.5], ["S", "2b", 0, 0.9983, 0.5], ["Br", "4c", 0.1487, 0.5061, 0.3335], ["Br", "4c", 0.1608, 0.5075, 0.8228]], "relaxed_in": "r²SCAN+rVV10", "starting_structure": "a calculated one, made by putting other elements into a structure from the Materials Project or the Crystallography Open Database and relaxing it with the learned potential PET-OMat"}, "ground_state": {"method": "r²SCAN+rVV10", "program": "dft", "energy_above_hull_meV_per_atom": 24, "magnetic_order": "none"}, "notes_on_the_results": {"notes": ["The remaining notes are on the crystal's structure and ground state.", "The crystal's strongest bonds, judged by their lengths, formed layers before its relaxation, and now form a three-dimensional network."]}, "run_times": {"this_property": ["r²SCAN+rVV10 single point with band energies, 2 runs (7 atoms, 48 k-points): 9 s (bands at 1 k-point) and 24 s (bands at 72 k-points) on 4 vCPUs (Intel Xeon).", "r²SCAN+rVV10 single point with band energies, 4 runs (7 atoms, 48 k-points): from 10 s (bands at 264 k-points) to 14 s (bands at 320 k-points) on 16 vCPUs (AMD EPYC), summing to 49 s.", "BoltzTraP2, band interpolation and Boltzmann transport (7 atoms, 4 bands, 595 irreducible k-points): 6 s on 4 vCPUs (Intel Xeon).", "Together these used 16 vCPU-minutes."]}}